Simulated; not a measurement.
{"formula": "Mg3RhPd2Ga3", "space_group": "P-62m", "property": "orbital make-up of the electronic states", "method": {"name": "r²SCAN, with Löwdin's projections of the states", "program": "our DFT code", "known_error": "In our tests on 61 crystals, our DFT code and VASP agreed within 0.05 eV on a centre and 1 point on a share nine times in ten, but another choice of orbitals often changes a share by 10 to 60% of itself, and typically moves a centre by 0.1 eV, or by 0.3 for an early metal's d and 0.7 for a metal's p."}, "notes": ["Our DFT code projects the states on free atoms' orbitals, made orthogonal by Löwdin's method, and our own script averages over energy, so counts and shares are approximate.", "A shell's centre is the mean energy of the middle 80% of its filled states, over all its element's atoms, and its marks are the means around their 10% and 90% points. Its count includes its share of the bonds, so a formally empty shell has one too.", "Energies are from the Fermi level, and states are counted down to −12 eV, or −17 for Ga 4s and Ga 4p. A shell may have gaps between its marks, so its centre is a mean and needn't be a level. Weight in a distant band can pull a mark far out, and the centre too.", "Densities of states are of both spins, and are converged to about 5%, except beside narrow peaks and in dips. Those at the Fermi level are averaged over about 0.1 eV, so beside a steep edge they take in its tail.", "The rest of the states lies in shells that aren't named, such as most elements' outer s, or in no orbital, as between the atoms. Most metals' empty p shells aren't projected on, so their neighbours' counts and shares take in part of that weight."], "structure": {"cell": {"a": 7.289, "c": 3.134}, "sites": [["Mg", "3f", 0.3853, 0, 0], ["Rh", "1a", 0, 0, 0], ["Pd", "2d", "1/3", "2/3", 0.5], ["Ga", "3g", 0.7201, 0, 0.5]], "relaxed_in": "r²SCAN", "starting_structure": "a calculated one from the Alexandria database"}, "values": {"filled_shells": {"Rh 4d": {"electrons_per_atom": 8.5, "centre_eV": -2.73, "lower_mark_eV": -4.7, "upper_mark_eV": -1.3}, "Pd 4d": {"electrons_per_atom": 9.5, "centre_eV": -3.34, "lower_mark_eV": -4.5, "upper_mark_eV": -2.2}, "Ga 4s": {"electrons_per_atom": 1.3, "centre_eV": -6.53, "lower_mark_eV": -8.8, "upper_mark_eV": -1.6}, "Ga 4p": {"electrons_per_atom": 2.5, "centre_eV": -3.2, "lower_mark_eV": -6.6, "upper_mark_eV": -0.5}}, "states_at_the_fermi_level_per_eV_per_atom": 0.36, "mean_states_per_eV_per_atom_in_ranges_from_the_fermi_level": {"−1.5 to 0 eV": 0.39, "−0.3 to 0 eV": 0.41, "0 to 0.3 eV": 0.36, "0 to 1.5 eV": 0.31}, "shares_at_the_fermi_level_percent": {"Ga 4p": 42, "Rh 4d": 21, "Pd 4d": 9, "Ga 4s": 7, "the rest": 20}, "states_at_the_fermi_level_per_eV_per_atom_of_its_element": {"Rh 4d": 0.69, "Pd 4d": 0.15, "Ga 4s": 0.075, "Ga 4p": 0.45}}, "ground_state": {"method": "r²SCAN", "program": "our DFT code", "energy_above_hull_meV_per_atom": 34, "magnetic_order": "none"}, "notes_on_the_results": {"notes": ["Within 1.5 eV of the Fermi level the density of states, per eV and atom and averaged over about 0.1 eV, is highest (0.50) at −0.40 eV. Within 1.5 eV of the Fermi level it is lowest (0.23) at the upper end of that range."]}, "run_times": {"this_property": ["Our DFT code, r²SCAN single point with density of states (9 atoms, 396 k-points, 2,541-point k-mesh for the density of states): 20 s on 16 vCPUs (AMD EPYC)."]}}